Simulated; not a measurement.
{"formula": "Pt6AuZn", "space_group": "P4/mmm", "property": "electric field gradients and quadrupole couplings", "method": {"name": "r²SCAN", "program": "dft", "known_error": "These runs use's own PAW data, which differ from the ground state's."}, "notes": ["The gradients are for atoms at rest. Vzz is the tensor's principal value of largest size. A coupling is the size of eQVzz/h, for the isotope's tabulated quadrupole moment Q (Stone, IAEA, INDC(NDS)-0833, 2021). A site's number counts its element's sites in the structure's order.", "Spin–orbit coupling is left out, which can move the gradients at and beside Pt and Au. In our tests it moved some heavy elements' by next to nothing, and Bi's in Bi₂Se₃ by over half."], "values": {"sites": {"Pt1": {"Vzz_1e21_V_per_m2": 3.01, "asymmetry": 0.0}, "Pt2": {"Vzz_1e21_V_per_m2": -7.6, "asymmetry": 0.0}, "Pt3": {"Vzz_1e21_V_per_m2": -4.71, "asymmetry": 0.39}, "Au": {"Vzz_1e21_V_per_m2": 1.02, "asymmetry": 0.0, "Vzz_axis": "along c", "isotope": "197Au", "quadrupole_coupling_size_MHz": 13.4, "highest_NQR_line_MHz": 6.71}, "Zn": {"Vzz_1e21_V_per_m2": -0.85, "asymmetry": 0.0, "isotope": "67Zn", "quadrupole_coupling_size_MHz": 2.51, "highest_NQR_line_MHz": 0.753}}}, "structure": {"cell": {"a": 3.931, "c": 7.911}, "sites": [["Pt", "1a", 0, 0, 0], ["Pt", "1b", 0, 0, 0.5], ["Pt", "4i", 0, 0.5, 0.2594], ["Au", "1c", 0.5, 0.5, 0], ["Zn", "1d", 0.5, 0.5, 0.5]], "relaxed_in": "r²SCAN", "starting_structure": "a calculated one from the Alexandria database"}, "ground_state": {"method": "r²SCAN", "program": "dft", "energy_above_hull_meV_per_atom": 44, "magnetic_order": "none"}, "notes_on_the_results": {"notes": ["By Löwdin's projections in the DFT code, Au's d orbitals hold 9.67 electrons, and dxy + dx²−y² − (dxz + dyz)/2 − dz² is −0.02, with z along the axis of Vzz. These counts move charge from anions to cations, so they compare only between sites with like neighbours, and to about 0.03 electron. A positive imbalance makes Vzz more positive, but uneven p orbitals, which aren't counted, often outweigh it.", "The gradient at Pt1, Pt2 and Pt3 is what is left of large parts that cancel.", "The gradient at Au is less sure than the known error says. Those of linear gold(I) were 11 to 38% too small, and those of square-planar gold(III) up to 1.9 mm/s off, most of all where the measured one is near zero.", "At Pt1, Pt2, Pt3 and Zn, a coarser mesh of k-points may change the gradient by up to a quarter, or by 0.04 × 10²¹ V/m² where it is small.", "We haven't compared a gradient at Pt1, Pt2 and Pt3 with measurement, so the known error doesn't cover it."]}, "run_times": {"this_property": ["r²SCAN single point with electric field gradients (8 atoms, 3,150 k-points): 1.9 min on 4 vCPUs (Intel Xeon).", "r²SCAN single point with electric field gradients on a coarser k-mesh as a check (8 atoms, 1,536 k-points): 25 s on 4 vCPUs (Intel Xeon).", "r²SCAN single point (8 atoms, 810 k-points): 24 s on 4 vCPUs (AMD EPYC).", "Together these used 11 vCPU-minutes."]}}